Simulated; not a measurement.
{"formula": "BiCuS2", "space_group": "Pnma", "property": "Seebeck coefficient against doping and temperature", "of": {"carriers": "electrons"}, "method": {"name": "Boltzmann equation at a constant relaxation time, on r²SCAN's bands with spin–orbit coupling and without rVV10", "program": "The DFT code and BoltzTraP2 26.3.1", "known_error": "In our tests on 18 doped crystals with gaps under 1 eV in r²SCAN, it missed 76 measured coefficients by 24 μV/K in the median, and nine in ten by under 100. Our checks add no k-points between the lines that a note describes, so a value can occasionally be off by several times what they show, above all where many bands cross near an edge, as in a supercell."}, "notes": ["The undoped values hang on the gap, and the coefficient above all on the assumption that electrons and holes have the same relaxation time. At 300 K they hold only for a perfect crystal, since a real one's defects can outnumber so few carriers.", "Each mass is that of one parabolic band with as many electrons and the same conductivity or Seebeck coefficient. Those are of the electrons alone, and count the undoped crystal's own among them.", "The values without an axis are for grains of all orientations side by side.", "While one sign of carrier conducts, the coefficient depends on how the relaxation time changes with energy, and not on its length. The second set of values has scattering in proportion to the density of states, which in doped crystals missed measurements by more, nearly always falling short, and sometimes had the wrong sign.", "Doping only moves the Fermi level in the static crystal's bands, which is crude at 10²¹ per cm³. Phonon drag and polarons are left out, and whether the crystal can be so doped or so heated isn't calculated.", "The remaining notes are on the crystal's structure and ground state.", "r²SCAN+rVV10 puts Cu's and Ag's filled d levels too high, so such a compound's gap is typically 0.6 to 1.1 eV too narrow, and can close.", "With spin–orbit coupling a gap in r²SCAN+rVV10 is usually too narrow, so it needn't be nearer the real one than the gap without."], "caution": "Some of these results are doubtful; see the notes after them.", "structure": {"cell": {"a": 6.18, "b": 3.891, "c": 14.362}, "sites": [["Bi", "4c", 0.2323, 0.25, 0.0623], ["Cu", "4c", 0.2443, 0.25, 0.8285], ["S", "4c", 0.1389, 0.25, 0.4011], ["S", "4c", 0.377, 0.25, 0.6804]], "relaxed_in": "r²SCAN+rVV10", "starting_structure": "a measured one from the Crystallography Open Database"}, "values": {"net_doping_per_cm3": [1e+18, 1e+19, 1e+20, 1e+21], "seebeck_coefficient_microvolt_per_K": {"300 K": [-543, -350, -195, -88], "600 K": [-440, -490, -308, -141], "900 K": [-192, -280, -347, -173]}, "seebeck_coefficient_with_scattering_by_density_of_states_microvolt_per_K": {"300 K": [-438, -243, -76, -35], "600 K": [-437, -371, -190, -87], "900 K": [-244, -289, -268, -136]}, "seebeck_coefficient_by_axis_microvolt_per_K": {"a": {"300 K": [-557, -365, -210, -95], "600 K": [-509, -507, -322, -149], "900 K": [-307, -365, -362, -181]}, "b": {"300 K": [-520, -327, -172, -88], "600 K": [-274, -470, -299, -146], "900 K": [20, -106, -333, -178]}, "c": {"300 K": [-537, -344, -184, -63], "600 K": [-460, -462, -277, -103], "900 K": [-196, -271, -308, -128]}}, "conductivity_over_relaxation_time_1e18_per_ohm_m_s": {"300 K": [0.038, 0.38, 3.5, 27], "600 K": [0.062, 0.3, 2.8, 24], "900 K": [0.57, 0.66, 2.5, 22]}, "conductivity_over_relaxation_time_by_axis_1e18_per_ohm_m_s": {"a": {"300 K": [0.058, 0.58, 5.6, 51], "600 K": [0.1, 0.52, 5.0, 46], "900 K": [0.93, 1.1, 4.7, 43]}, "b": {"300 K": [0.031, 0.3, 2.5, 16], "600 K": [0.048, 0.2, 1.9, 15], "900 K": [0.51, 0.54, 1.7, 14]}, "c": {"300 K": [0.026, 0.26, 2.3, 15], "600 K": [0.035, 0.17, 1.6, 12], "900 K": [0.27, 0.32, 1.2, 9.4]}}, "undoped_seebeck_coefficient_microvolt_per_K": {"300 K": -589, "600 K": -290, "900 K": -180}, "undoped_seebeck_coefficient_with_scattering_by_density_of_states_microvolt_per_K": {"300 K": -870, "600 K": -383, "900 K": -237}, "undoped_seebeck_coefficient_by_axis_microvolt_per_K": {"a": {"300 K": -639, "600 K": -397, "900 K": -298}, "b": {"300 K": -397, "600 K": -57, "900 K": 34}, "c": {"300 K": -744, "600 K": -345, "900 K": -186}}, "undoped_conductivity_over_relaxation_time_1e18_per_ohm_m_s": {"300 K": 7.4e-05, "600 K": 0.049, "900 K": 0.56}, "undoped_conductivity_over_relaxation_time_by_axis_1e18_per_ohm_m_s": {"a": {"300 K": 0.00011, "600 K": 0.078, "900 K": 0.91}, "b": {"300 K": 6.5e-05, "600 K": 0.042, "900 K": 0.51}, "c": {"300 K": 4.6e-05, "600 K": 0.027, "900 K": 0.27}}, "undoped_carriers_of_each_sign_per_cm3": {"300 K": 1500000000000000.0, "600 K": 1.2e+18, "900 K": 1.6e+19}, "fermi_level_above_the_conduction_band_bottom_eV": {"300 K": [-0.09, -0.03, 0.05, 0.16], "600 K": [-0.23, -0.14, -0.02, 0.13], "900 K": [-0.25, -0.23, -0.1, 0.1]}, "conductivity_mass_in_electron_masses": {"300 K": [0.73, 0.74, 0.81, 1.0], "600 K": [0.96, 0.96, 0.99, 1.2], "900 K": [1.1, 1.1, 1.2, 1.3]}, "seebeck_mass_in_electron_masses": {"300 K": [1.5, 1.5, 2.0, 3.1], "600 K": [2.4, 2.4, 2.5, 2.8], "900 K": [2.5, 2.5, 2.5, 2.5]}, "highest_power_factor_over_relaxation_time_1e10_W_per_m_K2_s": {"300 K": 23, "600 K": 49, "900 K": 66}, "doping_at_that_power_factor_per_cm3": {"300 K": 6e+20, "600 K": 8e+20, "900 K": 1e+21}, "seebeck_coefficient_at_that_power_factor_microvolt_per_K": {"300 K": -113, "600 K": -157, "900 K": -173}, "gap_of_these_bands_eV": 0.56}, "ground_state": {"method": "r²SCAN+rVV10", "program": "dft", "energy_above_hull_meV_per_atom": 0, "magnetic_order": "none"}, "notes_on_the_results": {"notes": ["The undoped crystal's own electrons and holes change the coefficient by 10 μV/K or more up to 10¹⁸ per cm³ at 600 K and up to 10²⁰ at 900 K, and the second set's often at heavier doping and lower temperature too. Those values hang on the gap, and on giving electrons and holes the same relaxation time. r²SCAN usually makes a gap too narrow.", "The bands have a gap of 0.56 eV, against a gap of 0.74 eV without spin–orbit coupling.", "The sums count the calculated bands' states within 1.2 eV of the band edges, with BoltzTraP2's limit on the Fermi function's argument (fd._FD_XMAX) set to 60. For the second set, our script finds the mean squared velocity at each energy in bins of 0.005 meV, on up to eight randomly shifted k-meshes.", "BoltzTraP2 interpolated the bands from 1,062 k-points that symmetry leaves distinct, and misses further points near the edges by about 2 meV. The crystal's lattice planes lie up to 14.4 Å apart, so each k-point near a band edge was put on a line of 16 across the zone, at right angles to those planes. As a check, the sums were repeated with lines of half as many, and with a Fourier series that is smoother from one line to the next, each time with other random shifts. That changes the given tables of Seebeck coefficients and conductivities by 2% or less, with a coefficient's size taken as at least 86 μV/K and at most 500.", "The highest power factor is sought among the dopings of 10¹⁷ to 10²¹ per cm³ that give the coefficient the carriers' own sign, and leave the Fermi level within 0.5 eV of the gap. At 900 K it is still rising at one of those limits."]}, "run_times": {"this_property": ["r²SCAN single point, 2 runs (16 atoms): 7 s (24 k-points) and 14 s (112 k-points) on 4 vCPUs (AMD EPYC).", "r²SCAN single point with band energies, 2 runs (16 atoms, 80 k-points): 9 s (bands at 52 k-points) and 12 s (bands at 103 k-points) on 16 vCPUs (AMD EPYC).", "r²SCAN single point with band energies (16 atoms, 80 k-points, bands at 22 k-points): 16 s on 4 vCPUs (AMD EPYC).", "r²SCAN+SOC single point with band energies, 7 runs (16 atoms, 48 k-points): from 36 s (bands at 32 k-points) to 3.5 min (bands at 196 k-points) on 16 vCPUs, summing to 15 min.", "BoltzTraP2, band interpolation and Boltzmann transport, 3 runs (16 atoms, 17 bands): from 9 s (559 irreducible k-points) to 23 s (1,062 irreducible k-points) on 4 vCPUs (Intel Xeon), summing to 54 s.", "Together these used 4.3 vCPU-hours."]}}